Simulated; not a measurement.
{"formula": "NiWO4", "space_group": "P2/c", "property": "relaxed structure and ground state", "method": {"name": "r²SCANh", "program": "dft", "in_general": "The crystal is relaxed with density functional theory in a plane-wave PAW code, using r²SCANh, a hybrid of r²SCAN with a tenth of exact exchange, with spin. DFT starts from a learned potential's guess (PET-MAD or PET-OMat) where that lies near the starting structure, and from the starting structure too where the guess goes far. A few collinear magnetic orders are tried wherever a moment survives, and the relaxation keeps the starting symmetry unless such an order lowers it. All this is at 0 K, for perfectly ordered crystals, without zero-point energy, spin–orbit coupling, a Hubbard U or long-range dispersion forces. Here r²SCAN relaxes each crystal first and searches its magnetic orders. r²SCANh then relaxes it again on a coarser k-mesh, and its energy is corrected to the usual mesh by the change that r²SCAN shows between the two. That leaves an error of about 2 meV per atom in an insulator, and up to 20 in a metal. Where both functionals give a crystal no moments and a gap of over 0.15 eV, and r²SCAN shows that the coarser mesh displaces its structure, that is corrected in the same way.", "caveats": ["Elemental Ni's magnetic order and energy are in doubt, since its d orbitals have several states. In our tests in HSE06, a ferromagnet of lower symmetry lay 0.05 eV per atom below the cubic one that was compared."]}, "notes": ["Elemental Ni's magnetic order and energy are in doubt, since its d orbitals have several states. In our tests in HSE06, a ferromagnet of lower symmetry lay 0.05 eV per atom below the cubic one that was compared."], "values": {"volume_Å3_per_atom": 10.57, "density_g_per_cm3": 8.02, "formation_energy_eV_per_atom": -2.076, "band_gap_eV": 3.57, "least_direct_gap_eV": 3.67, "magnetic_order": "antiferromagnetic", "net_spin_moment_μB_per_formula_unit": 0.0, "largest_atomic_spin_moment_μB": 1.7}, "structure": {"cell": {"a": 4.588, "b": 5.654, "c": 4.892, "beta": 89.87}, "sites": [["Ni", "2e", 0, 0.1579, 0.25], ["W", "2f", 0.5, 0.6805, 0.25], ["O", "4g", 0.2419, 0.1225, 0.5965], ["O", "4g", 0.2803, 0.3918, 0.0682]], "relaxed_in": "r²SCANh", "starting_structure": "a measured one from the Crystallography Open Database", "before_relaxation": {"space_group": "P2/c", "cell": {"a": 4.599, "b": 5.661, "c": 4.907, "beta": 90.03}, "sites": [["Ni", "2e", 0, 0.1616, 0.25], ["W", "2f", 0.5, 0.6786, 0.25], ["O", "4g", 0.2356, 0.1228, 0.6047], ["O", "4g", 0.2759, 0.3895, 0.0796]]}}, "measured": ["Measured at an unlisted temperature: a = 4.599 Å, b = 5.661 Å, c = 4.907 Å and β = 90.03° (Weitzel, Zeitschrift für Kristallographie 144, 238, 1976; COD 8103678). The relaxed volume is 0.7% smaller. In the measured cell, the relaxed fractional coordinates put every atom within 0.07 Å of its measured place."], "notes_on_the_results": {"notes": ["Relaxed NiWO₄: space group P2/c, 12 atoms in the primitive cell, 10.57 Å³ per atom, 8.02 g/cm³", "Neighbours: Ni has 6 O (2 at 2.04, 2 at 2.05 and 2 at 2.08 Å) [NiO₆ octahedron, angles 80 to 100°]. W has 6 O (2 at 1.79, 2 at 1.90 and 2 at 2.12 Å) [WO₆ octahedron, uneven bonds, angles 75 to 103°]. O1 has 1 W at 1.79 Å and 2 Ni at 2.04 and 2.08 Å. O2 has 2 W at 1.90 and 2.12 Å and 1 Ni at 2.05 Å. The shortest Ni–Ni distance is 3.03 Å, W–W 3.19 Å and Ni–W 3.47 Å.", "Formation energy: −2.076 eV per atom, from ferromagnetic fcc Ni (space group Fm-3m), bcc W (space group Im-3m) and O₂ molecules.", "Magnetism: antiferromagnetic, with no net moment. Spins are parallel out to 3.03 Å, and opposed in half of the Ni–Ni pairs at 4.58 Å and in none at 4.89 Å. The spins form alternating (100) layers, 4.6 Å apart. The moments within atomic spheres, whose radii are about 0.4 of each atom's shortest bond and so grow with it, are Ni ±1.70, O1 ±0.05 μB. r²SCAN searched the magnetic orders from 13 collinear starts, and its best with opposed spins was then relaxed in r²SCANh, as were parallel spins. In r²SCANh it lies 10.0 meV per Ni below them. In r²SCAN itself, the best order with opposed spins lies 16.1 meV per Ni below parallel spins.", "r²SCAN had relaxed the crystal to 10.60 Å³ per atom.", "Band gap (r²SCANh): 3.57 eV, indirect. The least direct gap is 3.67 eV. That is in the zone of the magnetic cell, which is twice as large as the crystal's primitive cell and folds its bands. On this structure r²SCAN's gap is 2.22 eV, and its least direct gap is 2.34 eV."]}, "run_times": {"this_calculation": ["r²SCAN single point, 16 runs: from 4 s (12 atoms, 48 k-points, light settings) to 21 s (12 atoms, 72 k-points, spin-polarised) on 4 vCPUs (Intel Xeon), summing to 3.9 min.", "r²SCAN single point, 9 runs (spin-polarised): from 7 s (24 atoms, 24 k-points, light settings) to 57 s (12 atoms, 300 k-points) on 16 vCPUs, summing to 3.5 min.", "r²SCAN relaxation (12 atoms, 72 k-points, spin-polarised, 8 steps): 46 s on 16 vCPUs (Intel Xeon).", "r²SCANh single point, 4 runs (spin-polarised): from 3.2 min (12 atoms, 48 k-points) to 7.5 min (24 atoms, 24 k-points) on 16 vCPUs (Intel Xeon), summing to 20 min.", "PBEsol+U single point, 2 runs (spin-polarised): 5 s (12 atoms, 24 k-points) and 8 s (24 atoms, 12 k-points) on 4 vCPUs (Intel Xeon).", "r²SCANh relaxation, 2 runs (spin-polarised, 5 steps): 7.9 min (12 atoms, 48 k-points) and 22 min (24 atoms, 24 k-points) on 16 vCPUs (Intel Xeon).", "r²SCAN single point with band energies, 2 runs (24 atoms, 150 k-points, spin-polarised): 38 s (bands at 37 k-points) and 64 s (bands at 93 k-points) on 16 vCPUs (AMD EPYC).", "r²SCANh single point with band energies (24 atoms, 36 k-points, bands at 5 k-points, spin-polarised): 6.3 min on 16 vCPUs (AMD EPYC).", "Together these used 17 vCPU-hours."]}}